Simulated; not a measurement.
{"formula": "PbCo2SbO6", "space_group": "R3", "property": "electric field gradients and quadrupole couplings", "method": {"name": "r²SCAN+U (U = 2.3 eV on Co)", "program": "dft", "known_error": "In our tests on 74 crystals, none a known magnet or with a U, 83 quadrupole couplings lay typically 10% from the measured ones, but small ones can be far off, and in four salts with nearly degenerate d orbitals Fe's Mössbauer splittings were mostly 1.6 to 3 times too large."}, "notes": ["The gradients are for atoms at rest. Vzz is the tensor's principal value of largest size. A coupling is the size of eQVzz/h, for the isotope's tabulated quadrupole moment Q (Stone, IAEA, INDC(NDS)-0833, 2021). A site's number counts its element's sites in the structure's order.", "Spin–orbit coupling is left out, which can move the gradients at and beside Pb and Sb. In our tests it moved some heavy elements' by next to nothing, and Bi's in Bi₂Se₃ by over half.", "We haven't compared a gradient at Pb with measurement, so the known error doesn't cover it.", "The gradients are those of the magnetic state, whose order, uneven filling of the orbitals or slight distortion can give a site a gradient or an asymmetry that the structure's symmetry forbids. Where it makes a site's atoms differ, the largest is given. An NQR line leaves out the hyperfine field of that order, which would split it.", "The remaining notes are on the crystal's structure and ground state.", "In our tests on oxides, the gap in r²SCAN with a U missed measured ones by 0.5 eV on average, and was about as often too wide as too narrow.", "r²SCAN+U can choose the wrong magnetic order, or give one to a crystal that really has none."], "caution": "Some of these results are doubtful; see the notes after them.", "values": {"sites": {"Pb": {"Vzz_1e21_V_per_m2": -21.8, "asymmetry": 0.0}, "Co1": {"Vzz_1e21_V_per_m2": -0.68, "asymmetry": 0.37, "isotope": "59Co", "quadrupole_coupling_size_MHz": 6.88, "highest_NQR_line_MHz": 1.45}, "Co2": {"Vzz_1e21_V_per_m2": 10.9, "asymmetry": 0.0, "isotope": "59Co", "quadrupole_coupling_size_MHz": 111, "highest_NQR_line_MHz": 23.8}, "Sb": {"Vzz_1e21_V_per_m2": 7.83, "asymmetry": 0.0, "Vzz_axis": "along c", "isotope": "121Sb", "quadrupole_coupling_size_MHz": 103, "highest_NQR_line_MHz": 30.8}, "O1": {"Vzz_1e21_V_per_m2": -6.41, "asymmetry": 0.78, "isotope": "17O", "quadrupole_coupling_size_MHz": 3.97, "highest_NQR_line_MHz": 1.09}, "O2": {"Vzz_1e21_V_per_m2": 5.27, "asymmetry": 0.9, "isotope": "17O", "quadrupole_coupling_size_MHz": 3.26, "highest_NQR_line_MHz": 0.877}}}, "structure": {"cell": {"a": 5.177, "c": 17.758}, "sites": [["Pb", "3a", 0, 0, 0], ["Co", "3a", 0, 0, 0.1741], ["Co", "3a", 0, 0, 0.8242], ["Sb", "3a", 0, 0, 0.5064], ["O", "9b", 0.006, 0.6798, 0.2292], ["O", "9b", 0.0126, 0.3689, 0.7798]], "relaxed_in": "r²SCAN+U (U = 2.3 eV on Co)", "starting_structure": "a calculated one from the Alexandria database"}, "ground_state": {"method": "r²SCAN+U", "program": "dft", "energy_above_hull_meV_per_atom": 64, "magnetic_order": "antiferromagnetic"}, "notes_on_the_results": {"notes": ["By Löwdin's projections, Sb's p orbital along the axis of Vzz holds 0.57 electrons, and the two across it 0.61 each on average. These counts move charge from anions to cations, so they compare only between sites with like neighbours, and to about 0.03 electron. In our tests an imbalance of under 0.2 electron followed the gradient poorly.", "Where the asymmetry is near 1, Vzz's sign and axis say little.", "The remaining notes are on the crystal's structure and ground state.", "The electrons with a U may settle in several states, and this is the lowest that a search found in this cell."]}, "run_times": {"this_property": ["r²SCAN+U single point with electric field gradients (40 atoms, 128 k-points, spin-polarised): 30 min on 16 vCPUs (Intel Xeon).", "r²SCAN+U single point (40 atoms, 128 k-points, spin-polarised): 38 min on 16 vCPUs (Intel Xeon).", "Together these used 18 vCPU-hours."]}}